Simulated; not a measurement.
{"formula": "Cr2MnCo5", "space_group": "I4/mmm", "property": "magnetic ground state among collinear orders", "method": {"name": "r²SCAN", "program": "dft", "known_error": "On metals of V to Ni other than oxides and halides in our tests, it told rightly whether a magnet has a net moment or is an antiferromagnet in 82 of 96, made strong magnets' net moments 14% too large on average, and gave moments to 13 of 22 that have no magnetic order. Its competing phases and elements may have used any of our builds. Put on one zero, their energies agreed within 0.13 meV per atom in nine of ten, but about one magnetic run in fifty ended in another state."}, "notes": ["The moments are spins alone, and a site's is that within a sphere whose radius is about 0.4 of its atom's shortest bond.", "A label such as Co1 counts that element's sites, in the structure's order.", "r²SCAN puts the magnetic metals Cr, Fe and Co too low in energy beside many of their compounds, so one that has been made can seem unstable, most of all where that element is among its competing phases.", "Plain r²SCAN's moments in the antiferromagnetic metals that we tested were about right where the measured ones are large, but 1 to 2 μB too high where those are about 2 μB or less. Plain r²SCAN also gives moments, small or large, to many metals that have no magnetic order."], "caution": "Some of these results are doubtful; see the notes after them.", "values": {"magnetic_order": "antiferromagnetic", "kind_of_order_is_decided_in_this_method": true, "net_moment_μB_per_formula_unit": 0.0, "site_moments_μB": {"Cr": [2.6, -2.6], "Mn": [3.34, -3.34], "Co1": [1.94, -1.94], "Co2": [1.82, -1.82]}, "list_of_orders": [{"order": "the ground state's order (spins opposed in none of the Co1–Mn pairs at 2.47 Å and all of the Cr–Cr pairs at 2.47 Å)", "energy_meV_per_magnetic_atom": -117}, {"order": "spins opposed in all of the Co1–Mn pairs at 2.47 Å and all of the Cr–Cr pairs at 2.47 Å", "energy_meV_per_magnetic_atom": -49}, {"order": "parallel spins (no moment on Cr)", "energy_meV_per_magnetic_atom": 0}, {"order": "Co opposed to Mn (spins opposed in all of the Co1–Mn pairs at 2.47 Å and none of the Cr–Cr pairs at 2.47 Å) (0.3 μB on Cr)", "energy_meV_per_magnetic_atom": 64}]}, "structure": {"cell": {"a": 3.495, "c": 15.501}, "sites": [["Cr", "4e", 0, 0, 0.2474], ["Mn", "2a", 0, 0, 0], ["Co", "2b", 0, 0, 0.5], ["Co", "8g", 0, 0.5, 0.1227]], "relaxed_in": "r²SCAN", "starting_structure": "a calculated one from the Alexandria database"}, "ground_state": {"method": "r²SCAN", "program": "dft", "energy_above_hull_meV_per_atom": 171}, "notes_on_the_results": {"notes": ["By their coarse meshes of k-points, the list's energies can be several meV off.", "Spins are opposed in all of the Cr–Cr pairs at 2.47 Å and in none of the Co1–Co2 pairs at 2.58 Å.", "This is the lowest state found from 71 collinear starts. The list's distances and energies, per Cr or Mn or Co atom, are from rougher runs with fewer k-points, on one structure close to the final one. With the two compared states relaxed and with the full k-points, this state lies 86 meV per Cr or Mn or Co atom below the state whose large Mn and Co spins are parallel."]}}